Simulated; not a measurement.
{"formula": "AgAl7", "space_group": "Fmmm", "property": "electric field gradients and quadrupole couplings", "method": {"name": "r²SCAN", "program": "dft", "known_error": "In our tests on 74 crystals, 83 quadrupole couplings of various elements lay typically 10% from the measured ones, and within 25% four times in five, though small ones can be far off."}, "notes": ["The gradients are for atoms at rest. Vzz is the tensor's principal value of largest size. A coupling is the size of eQVzz/h, for the isotope's tabulated quadrupole moment Q (Stone, IAEA, INDC(NDS)-0833, 2021). A site's number counts its element's sites in the structure's order."], "caution": "Some of these results are doubtful; see the notes after them.", "structure": {"cell": {"a": 5.663, "b": 8.118, "c": 11.281}, "sites": [["Ag", "4a", 0, 0, 0], ["Al", "4b", 0, 0, 0.5], ["Al", "8i", 0, 0, 0.2512], ["Al", "16j", 0.25, 0.25, 0.1264]], "relaxed_in": "r²SCAN", "starting_structure": "a calculated one from the Alexandria database"}, "values": {"sites": {"Ag": {"Vzz_1e21_V_per_m2": null}, "Al1": {"Vzz_1e21_V_per_m2": 0.81, "asymmetry": 0.38, "Vzz_axis": "along a (towards a neighbouring Ag)", "isotope": "27Al", "quadrupole_coupling_size_MHz": 2.88, "highest_NQR_line_MHz": 0.843}, "Al2": {"Vzz_1e21_V_per_m2": -0.41, "asymmetry": 0.09, "Vzz_axis": "along a (towards a neighbouring Al)", "isotope": "27Al", "quadrupole_coupling_size_MHz": 1.46, "highest_NQR_line_MHz": 0.436}, "Al3": {"Vzz_1e21_V_per_m2": 0.31, "asymmetry": 0.44, "Vzz_axis": "at 90° to its shortest bond (to Al)", "isotope": "27Al", "quadrupole_coupling_size_MHz": 1.08, "highest_NQR_line_MHz": 0.314}}}, "ground_state": {"method": "r²SCAN", "program": "dft", "energy_above_hull_meV_per_atom": 43, "magnetic_order": "none"}, "notes_on_the_results": {"notes": ["In 10²¹ V/m², Vzz comes out as −0.12 (asymmetry 0.14) at Ag. That isn't given as a value, since it changes much with the k-points.", "At Al3, a coarser mesh of k-points changes the gradient by 7%.", "By Löwdin's projections, Al1's p orbital along the axis of Vzz holds 0.75 electrons, and the two across it 0.70 each on average; Al2's p orbital along the axis of Vzz holds 0.70 electrons, and the two across it 0.70 each on average; Al3's p orbital along the axis of Vzz holds 0.74 electrons, and the two across it 0.69 each on average. These counts move charge from anions to cations, so they compare only between sites with like neighbours, and to about 0.03 electron. In our tests an imbalance of under 0.2 electron followed the gradient poorly.", "The remaining notes are on the crystal's structure and ground state.", "Another structure of this formula, one from Alexandria in space group R-3m, lies 35 meV per atom below the crystal."]}, "run_times": {"this_property": ["r²SCAN single point with electric field gradients, 2 runs (8 atoms): 3 s (1,440 k-points) and 11 s (3,072 k-points) on 16 vCPUs.", "r²SCAN single point (8 atoms, 720 k-points): 15 s on 4 vCPUs (Intel Xeon).", "Together these used 4.7 vCPU-minutes."]}}